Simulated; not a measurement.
{"formula": "CaRh6Sb3As", "space_group": "P-6m2", "property": "Mössbauer parameters", "of": {"nucleus": "121Sb"}, "method": {"name": "r²SCAN", "program": "dft", "known_error": "In our tests its isomer shifts missed 16 measured ones by 0.5 mm/s on average, and its quadrupole couplings missed 83 measured ones of various elements, three of them Sb's, by 10% in the median."}, "notes": ["The parameters are for atoms at rest. Velocities are for the γ ray of 37.13 keV. The coupling is eQVzz, for the ground level's tabulated quadrupole moment Q of −543 mb (Stone, IAEA, INDC(NDS)-0833, 2021).", "The isomer shift is against InSb, from the density at the nucleus by a straight line that is fitted to the measured shifts of 16 sites. In our tests that line put InSb itself at +0.47 mm/s, and not at zero. How well it ranks similar crystals hasn't been tested.", "Spin–orbit coupling is left out, which can move the gradients at and beside Sb. In our tests it moved some heavy elements' by next to nothing, and Bi's in Bi₂Se₃ by over half.", "Where the asymmetry is near 1, the signs and Vzz's axis say little."], "values": {"sites": {"Sb": {"isomer_shift_mm_per_s": 1.91, "quadrupole_coupling_mm_per_s": 5.02, "Vzz_1e21_V_per_m2": 11.4, "asymmetry": 0.99}}}, "structure": {"cell": {"a": 7.503, "c": 3.925}, "sites": [["Ca", "1a", 0, 0, 0], ["Rh", "3j", 0.529, 0.471, 0], ["Rh", "3k", 0.207, 0.793, 0.5], ["Sb", "3k", 0.8114, 0.1886, 0.5], ["As", "1c", "1/3", "2/3", 0]], "relaxed_in": "r²SCAN", "starting_structure": "a calculated one from the Open Quantum Materials Database"}, "ground_state": {"method": "r²SCAN", "program": "dft", "energy_above_hull_meV_per_atom": 23, "magnetic_order": "none"}, "notes_on_the_results": {"notes": ["At Sb the asymmetry is so near 1 that the quadrupole coupling and Vzz have no sign.", "By Löwdin's projections, Sb's valence shell holds 1.51 s and 3.36 p electrons, of which the p orbital along the axis of Vzz holds 1.06 electrons, and the two across it 1.15 each on average. These counts move charge from anions to cations, so they compare only between sites with like neighbours, and to about 0.03 electron. In our tests an imbalance of under 0.2 electron followed the gradient poorly. In a few test crystals an s electron was worth about −19 mm/s of shift, and a p electron +1."]}, "run_times": {"this_property": ["r²SCAN single point with electric field gradients (11 atoms, 1,296 k-points): 20 s on 16 vCPUs (AMD EPYC).", "r²SCAN single point with electric field gradients (11 atoms, 637 k-points): 33 s on 4 vCPUs (AMD EPYC).", "r²SCAN single point (11 atoms, 637 k-points): 49 s on 4 vCPUs (AMD EPYC).", "Together these used 11 vCPU-minutes."]}}